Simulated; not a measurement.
{"formula": "Cr3BO6", "space_group": "Pnma", "property": "lattice thermal conductivity", "of": {"temperature_K": 300}, "method": {"name": "the phonons' Boltzmann equation with three-phonon, four-phonon and isotope scattering but none by spins, and wave-like tunnelling between branches, on forces from r²SCAN+U", "program": "The DFT code, phono3py 4.13 and FourPhonon 1.3, with our own scripts for the force constants", "known_error": "In our test of r²SCAN near 300 K on 44 crystals that are bonded in three dimensions, it lay typically 13% above single crystals' measured values and 50% above polycrystals', and one in ten was off by a factor of 2. None of those was a metal or a magnet, or held hydrogen."}, "notes": ["The crystal is taken as perfectly ordered, and any mixing of its elements on one kind of site, as in a solid solution, would usually lower the conductivity, and greatly if their masses differ widely.", "The conductivity is a mean over directions, for the perfect lattice as it is at 0 K, whether or not that survives to this temperature.", "The force constants were fitted to the forces in 36 randomly displaced supercells, with Born charges found by perturbation theory with PBEsol+U, on the crystal as relaxed in that, with a U of 2.8 eV on Cr.", "The strongest bonds set the cubic forces' share, which says little of a loosely held atom.", "The carriers' medians are weighted by the heat that each mode carries, and that of the free path needn't be the product of the other two. These medians follow whichever modes still carry the heat, so more scattering can raise them.", "Branches are counted from the lowest at each wavevector.", "The phonons' mesh has 105 wavevectors, and a listed mode's share of the heat is that of all its equivalent wavevectors together. The modes nearest Γ also stand for the longer waves that the mesh misses, so their shares, and those of the lowest frequencies, depend on the mesh.", "Tunnelling between branches is in the conductivity, and is left out of the shares of the heat and of the medians.", "The grains' walls are taken to scatter every phonon. The values by axis within one grain have the bulk crystal's tunnelling.", "An element's sites are numbered in the order in which the structure lists them.", "The heat capacity and the diffusivity too are the vibrations' alone.", "Wavevectors q are in the reciprocal axes of the conventional cell.", "The remaining notes are on the crystal's structure and ground state.", "In our tests on oxides, the gap in r²SCAN with a U missed measured ones by 0.5 eV on average, and was about as often too wide as too narrow.", "r²SCAN+U can choose the wrong magnetic order, or give one to a crystal that really has none."], "caution": "The crystal's structure or ground state is in some doubt; see the notes after the results.", "structure": {"cell": {"a": 9.891, "b": 8.406, "c": 4.426}, "sites": [["Cr", "4c", 0.0954, 0.25, 0.0228], ["Cr", "8d", 0.1282, 0.5695, 0.5016], ["B", "4c", 0.2787, 0.25, 0.5793], ["O", "4c", 0.2769, 0.25, 0.2535], ["O", "4c", 0.4186, 0.25, 0.7162], ["O", "8d", 0.0326, 0.0815, 0.2664], ["O", "8d", 0.2112, 0.1098, 0.7278]], "relaxed_in": "r²SCAN+U (U = 1 eV on Cr)", "starting_structure": "a measured one from the Crystallography Open Database"}, "values": {"conductivity_W_per_m_K": 35, "conductivity_by_axis_W_per_m_K": {"a": 34, "b": 35, "c": 35}, "isotopically_pure_conductivity_W_per_m_K": 35, "conductivity_in_100_nm_grains_W_per_m_K": 15, "conductivity_by_axis_within_one_100_nm_grain_W_per_m_K": {"a": 14, "b": 15, "c": 16}, "frequency_below_which_heat_is_carried_in_100_nm_grains_cm-1": {"50%": 136, "90%": 255}, "percent_of_heat_by_the_lowest_three_branches_in_100_nm_grains": 49, "lattice_thermal_diffusivity_mm2_per_s": 12, "isochoric_heat_capacity_MJ_per_m3_K": 2.87, "heat_carriers": {"median_free_path_nm": 130, "median_speed_km_per_s": 4.8, "median_lifetime_ps": 24, "percent_of_heat_capacity_that_carries_half_the_heat": 0.83}, "frequency_below_which_heat_is_carried_cm-1": {"50%": 95, "90%": 198}, "percent_of_heat_by_frequency_cm-1": {"0 to 50": 5, "50 to 75": 24, "75 to 100": 21, "100 to 125": 15, "125 to 150": 12, "150 to 175": 9, "175 to 200": 4, "200 to 225": 4, "225 to 250": 1, "over 250": 5}, "percent_of_heat_by_branch": {"1": 33, "2": 18, "3": 19, "4": 8, "5": 6, "6": 3, "7 to 120": 15}, "modes_that_carry_the_most_heat": [{"branch": 1, "at": "q = (1/3, 1/5, 1/7)", "equivalent_wavevectors": 8, "frequency_cm-1": 82, "speed_km_per_s": 4.6, "lifetime_ps": 54, "percent_of_heat": 4.2}, {"branch": 3, "at": "q = (0, 1/5, 0)", "equivalent_wavevectors": 2, "frequency_cm-1": 70, "speed_km_per_s": 8.6, "lifetime_ps": 68, "percent_of_heat": 4.0}, {"branch": 1, "at": "q = (0, 1/5, 1/7)", "equivalent_wavevectors": 4, "frequency_cm-1": 65, "speed_km_per_s": 4.8, "lifetime_ps": 85, "percent_of_heat": 3.9}, {"branch": 1, "at": "q = (0, 1/5, 0)", "equivalent_wavevectors": 2, "frequency_cm-1": 38, "speed_km_per_s": 4.8, "lifetime_ps": 200, "percent_of_heat": 3.8}, {"branch": 1, "at": "q = (1/3, 0, 1/7)", "equivalent_wavevectors": 4, "frequency_cm-1": 72, "speed_km_per_s": 4.6, "lifetime_ps": 82, "percent_of_heat": 3.7}, {"branch": 3, "at": "q = (0, 0, 1/7)", "equivalent_wavevectors": 2, "frequency_cm-1": 94, "speed_km_per_s": 8.4, "lifetime_ps": 41, "percent_of_heat": 3.6}, {"branch": 1, "at": "q = (1/3, 0, 0)", "equivalent_wavevectors": 2, "frequency_cm-1": 54, "speed_km_per_s": 4.8, "lifetime_ps": 100, "percent_of_heat": 3.3}, {"branch": 1, "at": "q = (1/3, 1/5, 0)", "equivalent_wavevectors": 4, "frequency_cm-1": 67, "speed_km_per_s": 4.8, "lifetime_ps": 66, "percent_of_heat": 3.3}], "heat_capacity_weighted_anharmonic_linewidth_percent_of_frequency": 0.56, "cubic_forces_at_classical_thermal_displacements_percent_of_harmonic": 12, "four_phonon_percent_of_heat_carrying_phonons_scattering": 2, "tunnelling_percent_of_conductivity": 1}, "ground_state": {"method": "r²SCAN+U", "program": "dft", "energy_above_hull_meV_per_atom": 21, "magnetic_order": "antiferromagnetic", "kind_of_order_is_decided_in_this_method": false}, "notes_on_the_results": {"notes": ["The forces are those of the antiferromagnetic state that was calculated, at 0 K. Its spins then have less symmetry than the crystal, so the fit averages the force constants over their domains, and misses the harmonic forces by 0.5%. Heat that the spins carry is left out, and so is their scattering of phonons. That scattering would lower the lattice's part, above all where the spins are disordered. In our test at 300 K, MnF₂, MnO and MnTe, and NiO and Fe₂O₃ with a U, came out at 0.7 to 1.4 times their measured conductivities, but Cr₂O₃ at 3.4 times.", "The conductivity would be 2% higher without four-phonon scattering, and unchanged in the relaxation-time approximation.", "Our own correction for the longest sound waves, which phono3py's mesh samples poorly, gives 19% of the conductivity.", "Tunnelling isn't calculated again for the mean values without four-phonon scattering, with one isotope of each element and in grains, but is held at 0.49 W/(m K).", "By the fitted force constants, the lowest optical mode at Γ is 142 cm⁻¹, moving the atoms mostly along b, with 59% of its kinetic energy on Cr (44% on Cr2 and 15% on Cr1) and 35% on O (18% on O4); and the lowest mode of the waves that double the cell, at q = (1/2, 0, 0), is 80 cm⁻¹, moving the atoms mostly along b, with 60% of its kinetic energy on Cr (41% on Cr2 and 19% on Cr1) and 36% on O (13% on O4 and 11% on O3).", "A separate calculation of its harmonic spectrum, by frozen waves, found no imaginary mode at its own wavevectors.", "The remaining notes are on the crystal's structure and ground state.", "The magnetic order is undecided, since the lowest states are too close to rank with confidence.", "The gap depends on the order: in r²SCAN+U and on the same k-points, another state, with a net moment of 3.0 μB per formula unit, has a gap that is 0.14 eV narrower.", "In its magnetic order, a distortion shifts atoms by up to 0.01 Å, which is averaged out in the structure that is given."]}, "run_times": {"this_property": ["Drawing of randomly displaced supercells: 3 s on 4 vCPUs (Intel Xeon).", "r²SCAN+U single point, 40 runs (spin-polarised): from 28 s (120 atoms, 3 k-points) to 2.4 min (200 atoms, 4 k-points) on 16 vCPUs (AMD EPYC), summing to 39 min.", "PBEsol+U single point, 2 runs (40 atoms, spin-polarised): 20 s (36 k-points) and 61 s (108 k-points) on 16 vCPUs (AMD EPYC).", "PBEsol+U relaxation (40 atoms, 36 k-points, spin-polarised, 5 steps): 38 s on 16 vCPUs (AMD EPYC).", "PBEsol+U single point with band energies, 2 runs (40 atoms, 108 k-points, spin-polarised): 70 s (bands at 31 k-points) and 98 s (bands at 71 k-points) on 16 vCPUs (AMD EPYC).", "PBEsol+U DFPT permittivity and Born charges with their ground state (40 atoms, 54 k-points, 96-point k-mesh for the field's response in a reduced basis, spin-polarised): 12 min on 16 vCPUs (AMD EPYC).", "phono3py and FourPhonon, phonon Boltzmann transport with three-phonon scattering and randomly sampled four-phonon processes, after a fit of force constants to given forces (40 atoms, 105 three-phonon q-points): 7.2 min on 16 vCPUs (AMD EPYC).", "Together these used 17 vCPU-hours."]}}